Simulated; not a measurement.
{"formula": "C16H20CoN14S2", "space_group": "P-1", "property": "surface energy and band edges", "of": {"face": "(1 1 1)", "termination": "S (out of HNS), with CH at 1.15 Å, HN (out of HNS) at 1.58 Å and CH2 at 1.85 Å beneath it as cut"}, "method": {"name": "r²SCAN+rVV10 on a slab, with HSE06 for the band edges that are marked so", "program": "dft", "known_error": "Magnets with a gap are untested, and on ten faces of other crystals ionisation energies were on average 0.8 eV too low in r²SCAN and 0.4 eV off in HSE06, and up to 1.7 and 1.1 too low."}, "notes": ["The slab was started in the crystal's magnetic order, and no other was tried at the face.", "The band edges are the crystal's own, and leave out the face's states in the gap.", "Layers, chains or molecules can stay where the learned potential left them, with forces under the limit, so the outer atoms' moves are unsure.", "The moments are sizes, for each element's outermost atoms, however deep those lie. Each is within a sphere whose radius is about 0.4 of its atom's shortest bond, so a change in that bond at the face changes the value by that alone.", "The cut isn't flat, but goes round some atoms.", "The cut breaks no bond between nearest neighbours.", "The slab's atoms weren't shaken in DFT, so any distortion that orders the orbitals at the face may have been missed. In our tests with a U on six faces whose ions have a choice of orbitals, shaking lowered two surface energies, by 12 and 23%.", "The slab is bare and stoichiometric. A learned potential (PET-OMat) chose its cut and starting positions, from which r²SCAN+rVV10 relaxed it, with its middle held. A reconstruction may have been missed.", "The remaining notes are on the crystal's structure and ground state.", "Without a U, the gap in r²SCAN+rVV10 of a compound with moments on an open d shell can be several times too narrow.", "r²SCAN+rVV10 can choose the wrong magnetic order, or give one to a crystal that really has none."], "caution": "Some of these results are doubtful; see the notes after them.", "structure": {"cell": {"a": 7.621, "b": 8.344, "c": 9.677, "alpha": 77.61, "beta": 72.36, "gamma": 67.26}, "sites": [["Co", "1a", 0, 0, 0], ["C", "2i", 0.1395, 0.3248, 0.8618], ["C", "2i", 0.168, 0.0296, 0.2464], ["C", "2i", 0.1742, 0.1763, 0.6977], ["C", "2i", 0.2267, 0.4906, 0.4013], ["C", "2i", 0.3408, 0.69, 0.8479], ["C", "2i", 0.3516, 0.3383, 0.4877], ["C", "2i", 0.3507, 0.5466, 0.2577], ["C", "2i", 0.4632, 0.7916, 0.9624], ["N", "2i", 0.082, 0.0702, 0.1543], ["N", "2i", 0.1041, 0.1859, 0.8404], ["N", "2i", 0.2255, 0.4013, 0.741], ["N", "2i", 0.2469, 0.3044, 0.6374], ["N", "2i", 0.2915, 0.8144, 0.9323], ["N", "2i", 0.3865, 0.339, 0.0976], ["N", "2i", 0.4678, 0.4022, 0.1702], ["H", "2i", 0.1076, 0.365, 0.9682], ["H", "2i", 0.1157, 0.4535, 0.3798], ["H", "2i", 0.1529, 0.6038, 0.4633], ["H", "2i", 0.1729, 0.0825, 0.6368], ["H", "2i", 0.2448, 0.6631, 0.8009], ["H", "2i", 0.2571, 0.6481, 0.1938], ["H", "2i", 0.4015, 0.2181, 0.4372], ["H", "2i", 0.4535, 0.5971, 0.2755], ["H", "2i", 0.4806, 0.362, 0.4932], ["H", "2i", 0.4757, 0.8696, 0.0322], ["S", "2i", 0.2912, 0.9674, 0.37]], "relaxed_in": "r²SCAN+rVV10", "starting_structure": "a measured one from the Crystallography Open Database", "slab": {"atoms": 159, "thickness_A": 18.5, "surface_cell": {"a": 8.86, "b": 10.35, "gamma": 71.9}}}, "values": {"surface_energy_J_per_m2": 0.16, "ionisation_energy_eV": 5.5, "electron_affinity_eV": 3.97, "ionisation_energy_hse06_eV": 6.55, "electron_affinity_hse06_eV": 2.7, "gap_at_face_eV": 1.34, "filled_surface_states_above_valence_top_eV": 0.18, "tensile_surface_stress_averaged_over_directions_N_per_m": 0.0, "outer_atoms_move_out_from_slab_middle_A": {"S": -0.54}, "moment_within_spheres_of_topmost_atoms_μB": {"Co": 2.54}, "their_moment_within_spheres_in_the_crystal_μB": {"Co": 2.55}}, "ground_state": {"method": "r²SCAN+rVV10", "program": "dft", "energy_above_hull_meV_per_atom": 216, "magnetic_order": "ferromagnetic", "kind_of_order_is_decided_in_this_method": false}, "notes_on_the_results": {"notes": ["Relaxing moves S atoms by up to 1.1 Å, so the values are of a face that has rearranged, and may no longer end as it was cut.", "The remaining notes are on the crystal's structure and ground state.", "Its volume ends 6% smaller than in the measured structure from which it began. The calculation leaves out thermal and zero-point expansion.", "The magnetic order is undecided, since the lowest states are too close to rank with confidence. The spins lie 7.6 Å or more apart and hardly couple, so they would be paramagnetic at all but the lowest temperatures."]}, "run_times": {"this_property": ["The learned potential PET-OMat, first guess at the structure, which DFT may not use (53 atoms): 30 s on 4 vCPUs (AMD EPYC).", "The learned potential PET-OMat, screening and relaxations of candidate slabs, 6 runs: from 10 s (at most 96 atoms) to 19 min (at most 200 atoms, 12 faces) on 16 vCPUs, summing to 31 min.", "r²SCAN+rVV10 relaxation in a fixed cell, 6 runs (spin-polarised, cell with vacuum): from 2.0 min (106 atoms, 4 k-points, 11 steps) to 2.8 min (159 atoms, 6 k-points, 11 steps) on 16 vCPUs (AMD EPYC), summing to 15 min.", "r²SCAN+rVV10 single point, 12 runs (spin-polarised): from 20 s (53 atoms, 24 k-points) to 2.1 min (159 atoms, 6 k-points, cell with vacuum) on 16 vCPUs (AMD EPYC), summing to 12 min.", "r²SCAN+rVV10 single point with band energies, 4 runs (spin-polarised): from 18 s (53 atoms, 18 k-points, bands at 1 k-point) to 3.1 min (159 atoms, 6 k-points, bands at 17 k-points, cell with vacuum) on 16 vCPUs (AMD EPYC), summing to 9.4 min.", "HSE06 single point with band energies (53 atoms, 18 k-points, bands at 1 k-point, spin-polarised): 62 s on 32 vCPUs (AMD EPYC).", "HSE06 single point, 3 runs (106 atoms, 4 k-points, spin-polarised, cell with vacuum): 4.1 to 5.3 min each on 16 vCPUs (AMD EPYC), summing to 14 min.", "Together these used 22 vCPU-hours.", "These runs were for 3 cuts of its faces together."]}}